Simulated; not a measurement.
{"material": "amorphous SiO₂/largely crystalline HfO₂ with an oxide layer of 75% Li and 25% V", "family": "dipole layers between amorphous silica and largely crystalline hafnia", "design": {"dopant": "V", "codopant": "Li", "share": 75}, "added_cations_1e14_per_cm2": {"Li": 5.44, "V": 1.81}, "method": "Learned potentials made this structure. NEP89 quenched the two films, and PET-MAD relaxed them, and then, with every mass set to 25 u, melted the middle of the stack at 5000 K, held it at 3200 K for 4.5 ps, cooled it to 1400 K in 9 ps and then to 100 K, and relaxed it. r²SCAN at 500 eV (PAW, Γ point, dipole correction) then relaxed it for up to 12 steps, towards 0.12 eV/Å. Atoms tagged 0 stayed where the potentials put them, and those tagged 2 moved as one body. The undoped stacks' and crystalline oxides' values were calculated beforehand in the DFT code, with the same PAW files. A threshold shift is the vacuum step of a blank, which is the same stack with a layer of HfO₂, less this stack's.", "check_against_measurements": "This method missed its check: for six elements, differences between mean shifts were 0.32 V off, where 0.25 was allowed and predicting no change gives 0.44. That supports a large change's direction, and not its size. The other quantities are unchecked. No measured shift was compared for Li. No measured shift was compared for V.", "limits": "There is no silicon channel, gate metal or fixed charge, and the layer was put at the interface by hand. The potentials have no explicit long-range electrostatics. PET-MAD's energies favour large dipoles more than r²SCAN's do, so it probably exaggerates differences between layers. The slab's free faces can set its gap. The melt's height is fixed by an assumed volume for each oxide, which the added thickness mostly repeats.", "note": "This is one small glass. Its step scatters from glass to glass by 0.6 to 1.2 V, depending on the layer, so only the mean of many is a prediction. A state's shares are as the DFT code divides it among the atoms, and another division would give other shares.", "zero_of_the_shifts": "The blank only adds HfO₂ to HfO₂, which should shift nothing, yet its vacuum step lies 0.26 ± 0.05 V from that of the stack with no layer, for an unknown cause. So the zero of these shifts is unsure by about that much, and those from the blank were mostly more negative than the measured ones.", "threshold_shift_of_all_cells_V": {"mean": -0.813, "standard_error": 0.087, "cells": 126, "mean_from_the_stack_with_no_layer": -0.547}, "r2SCAN": {"vacuum_step_hafnia_less_silica_eV": -0.045, "slab_gap_eV": 2.134, "highest_filled_state_shares": {"O": 0.96, "Si": 0.0, "Hf": 0.04, "Li": 0.0, "V": 0.0}, "lowest_empty_state_shares": {"O": 0.27, "Si": 0.01, "Hf": 0.01, "Li": 0.01, "V": 0.69}, "threshold_shift_V": -1.784, "largest_force_left_eV_per_angstrom": 0.107, "dopants": {"Li": {"effective_coordination_number": 3.44, "oxygen_bond_angstrom": 1.965, "share_of_its_oxygens_on_Si": 0.39, "share_of_its_oxygens_on_Hf": 0.56}, "V": {"effective_coordination_number": 3.88, "oxygen_bond_angstrom": 1.718, "share_of_its_oxygens_on_Si": 0.25, "share_of_its_oxygens_on_Hf": 0.62}}, "Si_O_Si_bridges": 45, "oxygens_on_one_Si": 7, "O_O_bonds": 0}, "structure_from_the_learned_potentials": {"cell_angstrom": [10.5, 10.5, 28.0], "elements": "O O Si O O Si O O O O Si Si O Si O O Si Si Si O Si O O O Si Si O O O O Si Si O O O O Si O O O O O Si O Si Si O Si O O O O Si O O O O O O O O Si O Si Si Si O O Si O O O O O Hf O O O O O O Hf Hf Hf Hf O Hf Hf O O O O O O O Hf O Hf O O O O O O Hf O Hf Hf O O Hf O Hf O O O O O Hf Hf Hf O O Hf O O O Hf O O O Hf Hf O O Hf O O O O Hf Hf O O Li Li O V O O O Li O O Li O Li O Li V", "tags": "1001110011011110011100101001010001101000000101000011000101100111111101012112212121111221111122222121122112221122212211111111222211122122121122221111111111111111", "positions_angstrom": [[0.281, 5.977, 10.731], [4.109, 6.675, 7.35], [1.584, 4.051, 7.873], [8.153, 6.351, 13.769], [7.019, 5.608, 11.203], [1.278, 4.718, 10.817], [2.352, 7.379, 5.597], [8.678, 5.124, 7.49], [3.741, 1.642, 10.207], [8.772, 3.632, 9.585], [1.629, 8.667, 6.318], [8.195, 5.863, 12.268], [8.842, 7.255, 11.506], [2.003, 8.473, 9.516], [7.278, 10.335, 12.009], [1.655, 8.47, 7.944], [7.398, 9.168, 8.406], [4.739, 8.497, 14.356], [7.709, 0.628, 10.694], [5.245, 1.527, 12.323], [3.836, 0.393, 6.175], [2.869, 3.189, 7.405], [5.064, 6.923, 14.481], [0.127, 3.354, 7.709], [3.202, 6.55, 11.538], [7.943, 5.652, 6.126], [7.91, 9.407, 5.306], [0.499, 8.629, 10.267], [6.96, 10.434, 7.486], [2.566, 7.117, 10.134], [5.672, 6.67, 7.77], [6.789, 10.482, 5.866], [5.194, 10.15, 5.625], [1.46, 0.973, 9.165], [2.985, 7.565, 12.747], [5.534, 3.272, 6.532], [10.427, 7.459, 11.309], [0.074, 8.82, 5.83], [6.182, 8.06, 8.466], [6.534, 6.389, 6.439], [7.602, 4.289, 5.254], [2.514, 9.981, 5.923], [3.943, 3.288, 6.176], [5.183, 9.442, 13.105], [9.007, 8.393, 6.032], [6.07, 0.297, 13.002], [3.984, 0.674, 7.781], [2.973, 6.073, 6.344], [8.116, 2.613, 7.157], [3.692, 1.853, 5.421], [0.455, 3.337, 11.15], [1.936, 4.36, 9.41], [9.042, 3.619, 8.005], [3.614, 4.779, 5.522], [7.008, 1.477, 5.221], [4.682, 6.228, 11.049], [8.846, 6.849, 5.479], [2.439, 5.122, 11.854], [6.466, 1.438, 10.043], [8.65, 8.45, 7.631], [5.913, 5.393, 8.738], [3.01, 0.637, 9.121], [8.94, 1.635, 11.111], [9.322, 3.244, 11.056], [5.173, 2.095, 10.805], [5.728, 5.211, 10.379], [0.409, 7.872, 12.808], [5.29, 3.685, 10.666], [7.038, 2.917, 5.991], [8.144, 9.921, 9.669], [1.665, 5.462, 7.095], [3.108, 9.617, 9.778], [0.34, 5.822, 22.773], [1.589, 5.632, 18.166], [5.295, 2.802, 16.515], [7.98, 7.563, 20.764], [5.26, 0.568, 20.959], [9.283, 2.424, 19.056], [8.025, 2.311, 22.718], [3.354, 0.273, 17.029], [0.335, 2.322, 22.778], [10.36, 2.012, 17.305], [2.931, 7.452, 18.597], [10.231, 9.179, 16.92], [5.38, 5.866, 16.147], [0.333, 9.325, 22.779], [6.732, 4.063, 22.345], [7.922, 7.564, 18.546], [7.022, 6.358, 17.153], [6.533, 3.49, 17.977], [9.056, 5.868, 19.179], [9.408, 8.847, 18.847], [7.98, 4.06, 20.76], [8.024, 9.308, 22.724], [5.259, 4.068, 20.955], [1.482, 7.573, 22.35], [0.01, 0.57, 20.962], [8.234, 4.048, 18.602], [2.73, 7.579, 20.763], [6.049, 4.171, 15.367], [5.68, 9.15, 15.545], [7.98, 0.56, 20.766], [5.259, 7.571, 20.958], [5.953, 0.897, 16.974], [7.392, 10.368, 15.926], [0.008, 7.572, 20.963], [4.144, 2.318, 21.245], [6.731, 7.563, 22.348], [3.216, 8.929, 14.774], [4.297, 7.564, 17.172], [1.48, 0.573, 22.353], [8.029, 5.807, 22.719], [9.396, 2.317, 21.247], [0.803, 9.208, 15.062], [5.583, 2.316, 22.773], [2.776, 9.324, 22.723], [1.363, 8.241, 17.78], [3.979, 5.805, 19.227], [0.454, 5.522, 16.549], [2.501, 0.812, 18.669], [2.988, 4.102, 18.645], [1.578, 2.668, 18.22], [3.652, 2.353, 15.316], [4.928, 9.573, 17.402], [2.731, 4.071, 20.759], [2.781, 5.823, 22.714], [2.778, 2.326, 22.721], [9.398, 5.817, 21.246], [0.704, 0.261, 18.006], [6.795, 9.109, 18.0], [9.679, 7.059, 16.912], [9.394, 9.32, 21.25], [6.729, 0.563, 22.35], [0.995, 1.575, 15.59], [5.587, 5.816, 22.769], [4.148, 5.82, 21.241], [9.625, 4.024, 16.997], [0.01, 4.068, 20.961], [3.939, 2.32, 19.075], [3.771, 9.34, 19.135], [1.485, 4.07, 22.348], [4.143, 9.32, 21.248], [5.582, 9.316, 22.776], [2.73, 0.577, 20.766], [8.986, 8.116, 13.655], [0.109, 7.29, 18.928], [8.607, 8.85, 15.492], [2.054, 2.688, 14.762], [1.402, 4.209, 15.327], [1.996, 2.339, 13.162], [8.873, 4.329, 12.158], [2.325, 0.024, 15.489], [1.483, 6.722, 15.101], [4.078, 4.456, 17.004], [10.457, 10.427, 9.395], [9.074, 0.585, 16.701], [8.194, 6.918, 15.564], [6.815, 0.837, 14.315], [1.878, 1.94, 11.271], [1.699, 8.047, 14.153]]}, "structure_after_r2SCAN": {"cell_angstrom": [10.5, 10.5, 28.0], "elements": "O O Si O O Si O O O O Si Si O Si O O Si Si Si O Si O O O Si Si O O O O Si Si O O O O Si O O O O O Si O Si Si O Si O O O O Si O O O O O O O O Si O Si Si Si O O Si O O O O O Hf O O O O O O Hf Hf Hf Hf O Hf Hf O O O O O O O Hf O Hf O O O O O O Hf O Hf Hf O O Hf O Hf O O O O O Hf Hf Hf O O Hf O O O Hf O O O Hf Hf O O Hf O O O O Hf Hf O O Li Li O V O O O Li O O Li O Li O Li V", "tags": "1001110011011110011100101001010001101000000101000011000101100111111101012112212121111221111122222121122112221122212211111111222211122122121122221111111111111111", "positions_angstrom": [[0.207, 5.883, 10.534], [4.109, 6.675, 7.35], [1.584, 4.051, 7.873], [8.103, 6.112, 13.739], [7.032, 5.51, 11.132], [1.25, 4.676, 10.759], [2.352, 7.379, 5.597], [8.678, 5.124, 7.49], [3.702, 1.618, 10.182], [8.733, 3.546, 9.567], [1.629, 8.667, 6.318], [8.179, 5.711, 12.23], [8.841, 7.147, 11.541], [1.961, 8.465, 9.526], [7.219, 10.364, 12.179], [1.655, 8.47, 7.944], [7.398, 9.168, 8.406], [4.498, 8.044, 14.02], [7.648, 0.542, 10.798], [5.102, 1.419, 12.347], [3.836, 0.393, 6.175], [2.869, 3.189, 7.405], [4.905, 6.464, 14.262], [0.127, 3.354, 7.709], [3.213, 6.489, 11.522], [7.943, 5.652, 6.126], [7.91, 9.407, 5.306], [0.433, 8.581, 10.235], [6.96, 10.434, 7.486], [2.514, 7.124, 10.188], [5.672, 6.67, 7.77], [6.789, 10.482, 5.866], [5.194, 10.15, 5.625], [1.437, 0.927, 9.164], [3.192, 7.498, 12.774], [5.534, 3.272, 6.532], [10.409, 7.331, 11.225], [0.074, 8.82, 5.83], [6.182, 8.06, 8.466], [6.534, 6.389, 6.439], [7.602, 4.289, 5.254], [2.514, 9.981, 5.923], [3.943, 3.288, 6.176], [5.016, 9.263, 12.975], [9.007, 8.393, 6.032], [5.853, 0.151, 13.065], [3.984, 0.674, 7.781], [2.973, 6.073, 6.344], [8.116, 2.613, 7.157], [3.692, 1.853, 5.421], [0.443, 3.28, 11.037], [2.003, 4.338, 9.396], [9.042, 3.619, 8.005], [3.614, 4.779, 5.522], [7.008, 1.477, 5.221], [4.657, 6.14, 10.981], [8.846, 6.849, 5.479], [2.344, 5.131, 11.852], [6.422, 1.35, 10.125], [8.65, 8.45, 7.631], [5.913, 5.393, 8.738], [2.995, 0.604, 9.11], [8.948, 1.52, 11.08], [9.318, 3.131, 11.016], [5.116, 2.024, 10.848], [5.718, 5.124, 10.352], [0.564, 7.581, 12.675], [5.269, 3.609, 10.667], [7.038, 2.917, 5.991], [8.062, 9.842, 9.747], [1.665, 5.462, 7.095], [3.09, 9.59, 9.772], [0.025, 5.212, 22.608], [1.389, 5.04, 17.916], [5.146, 2.194, 16.057], [7.665, 6.953, 20.599], [4.945, -0.042, 20.794], [9.021, 1.881, 18.895], [7.709, 1.701, 22.554], [2.993, -0.27, 16.863], [0.02, 1.712, 22.613], [10.103, 1.505, 17.164], [2.651, 6.84, 18.433], [9.952, 8.685, 16.884], [5.125, 5.319, 15.898], [0.018, 8.714, 22.614], [6.417, 3.452, 22.181], [7.574, 6.997, 18.408], [6.724, 5.776, 16.991], [6.42, 2.822, 17.519], [8.737, 5.303, 19.006], [9.055, 8.287, 18.728], [7.665, 3.45, 20.596], [7.709, 8.698, 22.559], [4.944, 3.458, 20.791], [1.167, 6.963, 22.185], [-0.306, -0.04, 20.797], [7.963, 3.474, 18.412], [2.415, 6.969, 20.598], [5.779, 3.702, 14.978], [5.498, 8.621, 15.278], [7.665, -0.051, 20.601], [4.944, 6.961, 20.793], [5.531, 0.29, 16.921], [7.07, 9.833, 15.992], [-0.308, 6.962, 20.798], [3.829, 1.708, 21.08], [6.416, 6.953, 22.184], [3.098, 8.552, 14.826], [3.96, 6.913, 16.941], [1.165, -0.038, 22.188], [7.714, 5.197, 22.554], [9.08, 1.707, 21.082], [0.604, 8.843, 15.028], [5.268, 1.706, 22.608], [2.46, 8.714, 22.558], [1.056, 7.694, 17.733], [3.727, 5.2, 19.055], [0.197, 5.02, 16.359], [2.233, 0.248, 18.534], [2.812, 3.488, 18.433], [1.354, 2.108, 18.028], [3.333, 1.782, 15.054], [4.513, 8.961, 17.068], [2.416, 3.46, 20.595], [2.466, 5.213, 22.549], [2.463, 1.716, 22.557], [9.082, 5.206, 21.082], [0.406, -0.252, 17.888], [6.472, 8.529, 17.712], [9.428, 6.522, 16.775], [9.078, 8.709, 21.085], [6.414, -0.047, 22.185], [0.675, 1.177, 15.38], [5.272, 5.206, 22.605], [3.832, 5.209, 21.076], [9.421, 3.508, 16.857], [-0.306, 3.457, 20.797], [3.663, 1.715, 18.964], [3.522, 8.725, 18.928], [1.17, 3.46, 22.183], [3.828, 8.71, 21.084], [5.267, 8.706, 22.612], [2.415, -0.033, 20.602], [8.902, 7.841, 13.723], [-0.217, 6.688, 18.794], [8.392, 8.409, 15.448], [1.75, 2.246, 14.537], [1.157, 3.809, 15.027], [1.663, 1.88, 12.936], [8.86, 4.186, 12.13], [2.091, -0.267, 15.304], [1.362, 6.356, 15.032], [3.935, 3.779, 16.791], [10.396, 10.44, 9.53], [8.777, 0.111, 16.625], [7.925, 6.52, 15.503], [6.348, 0.654, 14.518], [1.752, 1.804, 11.077], [1.588, 7.747, 14.197]]}, "run_times": ["melt and quench of 2 cells with the learned potential PET-MAD, 64 runs (160 atoms): 2,052 to 5,844 s each on 4 vCPUs (AMD EPYC, Intel Xeon).", "r²SCAN relaxation, 127 runs (160 atoms): 99 to 671 s each on 16 vCPUs (AMD EPYC, Intel Xeon).", "HSE06 single point, 4 runs (160 atoms): 463 to 882 s each on 16 vCPUs (AMD EPYC, Intel Xeon)."]}